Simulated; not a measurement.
{"formula": "Zn5Ga2Al", "space_group": "Pbam", "property": "optical response and colour of a metal", "method": {"name": "r²SCAN", "program": "dft", "known_error": "In our tests on 21 metals, its reflectance near 633 nm missed the measured one by 4 percentage points in the median, but by 19 to 28 in copper, TiN and AuAl₂, and in an earlier test by 38 in VN."}, "notes": ["The spectrum is that of independent particles, without local fields or spin–orbit coupling. The free electrons' damping isn't calculated, but taken as 0.1 eV. The transitions between bands are smeared by 0.1 eV, and their lifetimes, which would smooth peaks and dips, are left out.", "A reflectance is a flat surface's at normal incidence, and the colour is that of its mirror reflection in daylight. They and ε are means over polarisations. The film is free-standing and has that mean ε, and the sunlight is AM1.5G. The sphere is far smaller than the wavelength, and a value for a range is a mean over photon energy. The dip is the lowest clear local minimum from 390 to 750 nm, and its place is only rough.", "The lowest plasmon is taken as the first energy at which ε₁ rises through zero with an ε₂ under 2, or under 5 if that zero is sharp. The strongest peak of energy loss can lie far higher. Over 8 eV ε₁ often grazes zero, so the plasmon can be many eV wide, and another zero could have counted. Its energy hasn't been tested against measurement."], "structure": {"cell": {"a": 5.588, "b": 11.124, "c": 3.926}, "sites": [["Zn", "2a", 0, 0, 0], ["Zn", "4g", 0.0008, 0.2487, 0], ["Zn", "4h", 0.2473, 0.8739, 0.5], ["Ga", "4h", 0.2499, 0.1255, 0.5], ["Al", "2c", 0, 0.5, 0]], "relaxed_in": "r²SCAN", "starting_structure": "a calculated one from the Alexandria database"}, "values": {"unscreened_plasma_energy_of_free_electrons_eV": 10.82, "least_unscreened_plasma_energy_over_polarisations_eV": 10.34, "polarisation_of_plasmon_and_onset": "none, as they are those of the mean ε", "lowest_plasmon_eV": 13.54, "interband_onset_eV": null, "reflectance_percent": {"450 nm": 87, "550 nm": 83, "633 nm": 79, "650 nm": 79}, "permittivity_at_633_nm": {"ε1": -30, "ε2": 30}, "dip_in_reflectance": {"wavelength_nm": 640, "reflectance_percent": 79}, "interband_ε2": {"0.5 eV": 116, "0.75 eV": 58, "1 eV": 29, "1.25 eV": 16, "1.5 eV": 13, "2 eV": 29, "3 eV": 8.8, "5 eV": 1.4}, "plasmonic_quality_−ε1/ε2_at_633_nm": 0.99, "colour_CIELAB": {"L*": 93, "a*": -2, "b*": -3, "C*": 4}, "sunlight_absorbed_by_an_opaque_piece_percent": 11, "daylight_through_a_10_nm_film_percent": 9, "width_of_hyperbolic_range_eV": 0.0, "absorption_of_a_small_sphere_in_water_um2_per_um3": {"400 to 700 nm": 4.4, "700 to 1350 nm": 0.91}, "mean_interband_ε2_from_800_to_2500_nm": 39}, "ground_state": {"method": "r²SCAN", "program": "dft", "energy_above_hull_meV_per_atom": 63, "magnetic_order": "none"}, "notes_on_the_results": {"notes": ["The free electrons' plasma energy is 10.82 eV (10.7 along a, 10.3 along b and 11.4 along c). With the transitions between bands, the lowest plasmon lies at 13.54 eV, where the mean ε₁ rises through zero and ε₂, with the free electrons' part, is 0.49.", "Up to 8 eV, the mean ε₂ of the transitions between bands has a local peak of 29 at 2.1 eV. It is already over 1 at 0.3 eV, the lowest energy that is looked at, so no onset is given. A clear window, in which it stays under 1 just above the plasmon, is looked for only where the plasmon lies under 5 eV.", "The absorption of a small sphere of it in water has no strong, clear peak between 0.5 and 5 eV, but rises to 35 μm² per μm³ by 5 eV. The sphere's plasmon needs ε₁ near −3.5 and a small ε₂."]}, "run_times": {"this_property": ["r²SCAN single point with independent-particle optics (16 atoms, 240 k-points, 120-point k-mesh for the optics, 168 bands, k·p interpolation between the k-points): 3.7 min on 4 vCPUs (AMD EPYC)."]}}